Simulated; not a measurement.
{"material": "amorphous HfAl₂O₅", "defect": "Cd in place of Al", "method": "These results are calculated by density functional theory, in the hybrid HSE06 unless a key names another functional. The film is modelled by 6 periodic cells, with no surface, which were chosen from 8 for a low energy and a wide gap. First the learned potential PET-MAD-S 1.6 quenched them from the melt at about 70 K/ps, with springs to keep hot anions from pairing. r²SCAN then aged each by keeping whichever of over 100 local disturbances lowered it, and r²SCAN+rVV10 relaxed it to zero stress. Plain r²SCAN then relaxed its atoms once more. Each site is a random Al atom of a cell. The film only relaxes about the defect, and isn't melted or annealed with it, so an impurity that was there during growth may be bonded otherwise. Our plane-wave PAW DFT code relaxed each charge at fixed volume and spin, first in r²SCAN (500 eV) from distorted starts and from the neighbouring charges' structures, and then in HSE06 (450 eV) from the best of those, at the k-point (¼, ¼, ¼), with Γ too for the band edges. Spin–orbit coupling and zero-point motion are left out. Charged cells have Kumagai and Oba's correction, and vertical levels that of Gake et al., both in our own code, with the film's dielectric constants from perturbation theory in r²SCAN, at Γ in one to three of its cells.", "known_error": "In our tests, mostly on vacancies, H and main-group guests in oxides and nitrides, a site's thermodynamic level in HSE06 moved by 0.05 eV in VASP at the same structures (root mean square), by 0.2 in a cell four times as large, and by 0.2 with 60% more starts, which moved a mean of six sites by 0.1. Most hardly moved, and a few by 1 eV or more. Those starts moved HSE06's vertical levels by 0.4 eV, and formation energies in both HSE06 and r²SCAN by 0.2, apart from two sites in Si₃N₄. Where we compared them, HSE06's gaps of such cells lay from about 1.5 eV under measured ones (SiO₂ and AlN) to about 1 over (Nb₂O₅), so whether a level near an edge is in a real film's gap isn't settled.", "check_against_measurements": "In HSE06, eleven vertical levels in amorphous oxides were 0.9 eV from measured absorption, photoemission and detrapping energies (root mean square), which misses our bar of 0.6, though an absorption also has the attraction that these leave out. The error in a change was 1.2 eV, against 2.1 for predicting none. HSE06's thermodynamic levels in two silicate glasses failed against redox potentials in melts: under 80% of pairs were in order, and changes were worse than predicting none. A melt compensates each charge and these cells don't, and the errors follow the defect's charge, by about 1 eV for each unit.", "definitions": "A level is the Fermi level at which two relaxed charges are equal in energy, whatever barrier lies between them. A vertical level keeps the atoms of its first charge, and has no attraction between electron and hole. Each method's edges are its own highest filled and lowest empty levels of the same cell with nothing added. They can be tail states, and they and the film's own traps can lie on the miscoordinated atoms that a fast quench leaves. U is the level at which a charge gains an electron less that at which it loses one. It is given only at sites where every carrier is on or beside the defect, and the spin on the Cd changes in both steps with no bond between anions made or broken, so its mean needn't be the difference of the mean levels. A carrier counts as spread if under about half of it lies in a sphere of 15 atoms' volume. So small a cell can't hold a shallow, hydrogen-like state. A state with no unpaired electron is spin-restricted. Each method has its own state of each charge, which is the lowest that it found, except that one with a spread carrier has to be 0.7 eV lower to count, and one with a carrier trapped elsewhere 0.5 eV. Charges that weren't tried can be lower, as the film itself can trap further carriers. A bond is any contact within 0.45 Å of the covalent radii's sum that no third atom bridges at over 80°. Formation energies have the Fermi level at the method's own valence edge, and exchange atoms with hcp Cd and fcc Al. They leave out what the glass itself gained, where undoing the defect shows a gain. If the Cd held all the change, its formal valence would be the charge plus 3. An atom's spin or share is that in its Voronoi cell.", "charges_tried": ["0", "−1"], "site": "4 of 6", "place_angstrom": [10.13, 5.94, 3.9], "bonds_of_the_Al_that_was_there_in_r2scan": "O at 1.74, O at 1.76, O at 1.80, O at 1.84 Å", "the_host_cells_atoms_by_number_of_bonds_in_r2scan": {"Al": {"4": 11, "5": 14, "6": 3}, "Hf": {"5": 1, "6": 5, "7": 7, "8": 1}, "O": {"3": 56, "4": 14}}, "structure_before_relaxing_made_from_the_r2scan_host": {"lattice_angstrom": [[10.934, -0.14, -0.253], [-0.141, 10.723, 0.307], [-0.256, 0.307, 10.741]], "positions_angstrom": {"Al1": [0.9, 2.64, 5.91], "Al2": [6.84, 1.38, 4.79], "Al3": [3.0, 7.56, 7.32], "Al4": [8.46, 6.09, 8.1], "Al5": [3.9, 10.09, 0.85], "Al6": [1.89, 6.0, 2.63], "Al7": [7.35, 5.9, 5.12], "Al8": [3.39, 3.3, 1.44], "Al9": [8.33, 7.01, 1.86], "Al10": [2.04, 9.38, 3.43], "Al11": [5.08, 3.22, 9.23], "Al12": [4.95, 5.26, 10.71], "Al13": [5.94, 6.22, 2.27], "Al14": [8.97, 0.22, 1.01], "Al15": [9.82, 8.04, 5.86], "Al16": [10.55, 1.04, 7.69], "Al17": [1.89, 9.73, 9.58], "Al18": [10.2, 8.96, 8.16], "Al19": [4.28, 7.53, 0.59], "Al20": [4.8, 0.83, 2.6], "Al21": [3.01, 4.69, 5.43], "Al22": [5.06, 3.91, 3.64], "Al23": [5.84, 6.25, 7.98], "Al24": [6.7, 0.94, -0.03], "Al25": [0.56, 5.75, 6.93], "Al26": [4.24, 2.04, 6.36], "Al27": [8.37, 3.32, 3.87], "Hf28": [4.0, 7.22, 4.4], "Hf29": [5.2, 9.39, 6.72], "Hf30": [0.33, 3.38, 2.32], "Hf31": [2.12, 2.41, 9.11], "Hf32": [7.44, 0.82, 7.65], "Hf33": [1.56, 6.05, 10.22], "Hf34": [10.25, 0.5, 3.95], "Hf35": [8.27, 3.82, 0.59], "Hf36": [10.69, 8.16, 0.79], "Hf37": [6.69, 8.68, 10.14], "Hf38": [0.94, 0.61, 0.81], "Hf39": [10.09, 3.58, 8.93], "Hf40": [7.44, 9.19, 4.22], "Hf41": [1.86, 10.45, 6.56], "O42": [3.47, 10.21, 2.67], "O43": [1.66, 6.58, 8.1], "O44": [9.22, 10.41, 8.23], "O45": [0.13, 1.85, 9.86], "O46": [1.21, 11.11, 8.51], "O47": [4.93, 4.64, 1.82], "O48": [6.63, 3.05, 3.89], "O49": [6.11, 0.31, 3.58], "O50": [8.25, 7.4, 5.01], "O51": [1.39, 4.44, 6.02], "O52": [7.1, 5.65, 6.84], "O53": [1.16, 10.37, 4.58], "O54": [1.91, 2.19, 1.54], "O55": [6.97, 10.4, 6.09], "O56": [7.01, 7.81, 2.64], "O57": [2.44, 1.8, 5.98], "O58": [3.19, 5.27, 3.77], "O59": [5.22, 0.73, 0.87], "O60": [6.11, 3.84, 10.69], "O61": [9.22, 3.45, 2.39], "O62": [10.06, 10.07, 0.39], "O63": [6.19, 1.78, 9.06], "O64": [8.75, 7.68, 0.3], "O65": [9.27, 7.61, 7.56], "O66": [0.29, 8.8, 9.83], "O67": [1.02, 6.71, 1.07], "O68": [3.43, 6.35, 10.47], "O69": [-0.01, 1.0, 6.14], "O70": [8.74, 4.92, 4.53], "O71": [2.76, 9.15, 8.17], "O72": [6.19, 1.91, 6.39], "O73": [0.29, 9.06, 6.97], "O74": [4.41, 7.23, 2.35], "O75": [7.53, 10.19, 0.2], "O76": [0.53, 2.8, 7.7], "O77": [6.3, 9.81, 8.47], "O78": [2.5, 0.6, 10.35], "O79": [4.18, 0.24, 6.24], "O80": [8.42, 4.79, 9.39], "O81": [3.49, 6.19, 6.14], "O82": [5.21, 9.02, 0.2], "O83": [3.61, 3.36, 10.44], "O84": [7.11, 7.07, 8.9], "O85": [5.04, 4.98, 8.83], "O86": [10.49, 1.15, 1.88], "O87": [10.36, 3.62, 0.23], "O88": [-0.1, 6.77, 5.61], "O89": [3.15, 8.67, 5.77], "O90": [0.32, 2.59, 4.22], "O91": [8.98, 2.14, 7.96], "O92": [8.61, 1.71, 4.59], "O93": [10.08, 5.15, 7.61], "O94": [7.62, 5.42, 1.79], "O95": [0.99, 9.52, 2.05], "O96": [8.11, 1.76, 0.65], "O97": [5.64, 8.34, 5.02], "O98": [4.2, 2.47, 2.83], "O99": [4.32, 3.54, 5.32], "O100": [2.15, 4.62, 1.44], "O101": [9.31, 9.54, 5.07], "O102": [4.77, 7.62, 7.74], "O103": [9.88, 7.18, 2.62], "O104": [5.92, 6.62, 0.36], "O105": [5.86, 5.68, 4.08], "O106": [2.15, 7.62, 3.52], "O107": [1.23, 4.25, 9.55], "O108": [3.85, 2.57, 8.04], "O109": [8.52, 10.3, 2.91], "O110": [0.46, 5.19, 3.32], "O111": [2.63, 8.92, 11.02], "Cd112": [10.13, 5.94, 3.9]}}, "gap_in_hse06_ev": 5.54, "gap_in_r2scan_ev": 4.41, "levels": [{"charges": "0/−1", "above_valence_edge_in_hse06_ev": 0.97, "below_conduction_edge_in_hse06_ev": 4.57, "above_valence_edge_in_r2scan_ev": 0.31, "notes_on_hse06": ["Here a carrier lies mainly on the film's atoms beyond the defect's first neighbours at charge 0, in a trap that the film has anyway or that the defect made."]}], "states_in_hse06": [{"charge": "0", "unpaired_electrons": 1, "carriers": "some trapped elsewhere in the film", "lowest_of_the_charges_tried_at_fermi_levels": "below 0.97 eV", "formation_energy_in_r2scan_ev": 7.02, "bonds_of_the_added_Cd": "O at 2.06, O at 2.15, O at 2.17, O at 2.19 Å", "atoms_with_most_spin": [{"atom": "O73", "spin": 0.77, "from_the_added_atom_angstrom": 4.5, "bonds": "Al at 1.85, Al at 1.99, Hf at 2.24 Å"}], "other_minima": [{"uncorrected_energy_over_this_in_hse06_ev": 0.69, "unpaired_electrons": 1, "carriers": "on or beside the defect"}], "unpaired_electrons_tried_in_either_method": [1], "starts": {"HSE06": 3, "r²SCAN": 8}, "largest_force_ev_per_angstrom": 0.027, "relaxed_positions_of_atoms_that_moved_over_0.15_angstrom": {"Al7": [7.29, 5.79, 5.21], "Al18": [10.05, 8.99, 8.27], "Al27": [8.29, 3.2, 3.93], "O48": [6.56, 2.9, 3.81], "O70": [8.52, 4.61, 4.88], "O71": [2.63, 9.12, 8.07], "O73": [0.17, 9.23, 7.0], "O88": [0.07, 6.92, 5.85], "O100": [2.34, 4.66, 1.3], "O103": [9.93, 7.4, 2.46], "O110": [0.68, 5.05, 3.19], "Cd112": [10.04, 5.79, 3.94]}}, {"charge": "−1", "unpaired_electrons": 0, "lowest_of_the_charges_tried_at_fermi_levels": "above 0.97 eV", "formation_energy_in_r2scan_ev": 7.33, "correction_included_in_hse06_ev": -0.01, "bonds_of_the_added_Cd": "O at 2.07, O at 2.12, O at 2.15, O at 2.19 Å", "unpaired_electrons_tried_in_either_method": [0], "starts": {"HSE06": 1, "r²SCAN": 6}, "largest_force_ev_per_angstrom": 0.016, "relaxed_positions_of_atoms_that_moved_over_0.15_angstrom": {"Al27": [8.27, 3.2, 3.93], "Hf33": [1.7, 5.99, 10.22], "O47": [5.08, 4.67, 1.83], "O48": [6.54, 2.9, 3.81], "O68": [3.57, 6.4, 10.43], "O70": [8.5, 4.6, 4.88], "O88": [0.08, 6.85, 5.79], "O100": [2.37, 4.67, 1.3], "O103": [9.95, 7.41, 2.45], "O110": [0.68, 5.06, 3.16], "Cd112": [10.01, 5.78, 3.91]}}]}